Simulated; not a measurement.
{"formula": "CrV3(PO4)6", "space_group": "R3", "property": "surface energy and band edges", "of": {"face": "(1 0 -1 4)", "terminations": ["V2O3, with O at 0.14 Å beneath it as cut", "CrVO4, with O at 0.33 Å beneath it as cut"]}, "method": {"name": "r²SCAN+U (U = 1 eV on Cr and 1 eV on V) on a slab, with HSE06 for the band edges that are marked so", "program": "dft"}, "notes": ["The cut breaks 6.0 V–O (1.81 to 1.84 Å) and 2.0 Cr–O (1.96 Å) bonds per nm², for the two new faces together.", "The slab's two sides differ, so its energy and stress are their means, and any pair of numbers is in the order of the terminations.", "With a U, the d or f electrons at a face may have several states, and no other was sought.", "The slab is bare and stoichiometric. A learned potential (PET-OMat) chose its cut and starting positions, from which r²SCAN+U relaxed it, with its middle held.", "The remaining notes are on the crystal's structure and ground state.", "In our tests on oxides, the gap in r²SCAN with a U missed measured ones by 0.5 eV on average, and was about as often too wide as too narrow.", "r²SCAN+U can choose the wrong magnetic order, or give one to a crystal that really has none."], "caution": "Some of these results are doubtful; see the notes after them.", "structure": {"cell": {"a": 8.3, "c": 21.454}, "sites": [["Cr", "3a", 0, 0, 0.0016], ["V", "3a", 0, 0, 0.2211], ["V", "3a", 0, 0, 0.4983], ["V", "3a", 0, 0, 0.7168], ["P", "9b", 0.0038, 0.2824, 0.108], ["P", "9b", -0.0023, 0.7198, 0.6093], ["O", "9b", -0.0112, 0.8136, 0.549], ["O", "9b", 0.064, 0.2099, 0.7634], ["O", "9b", 0.0023, 0.8226, 0.2695], ["O", "9b", 0.0708, 0.218, 0.0538], ["O", "9b", 0.1444, 0.4915, 0.1174], ["O", "9b", 0.1864, 0.7409, 0.6164], ["O", "9b", 0.1557, 0.4753, 0.8352], ["O", "9b", 0.192, 0.7315, 0.3313]], "relaxed_in": "r²SCAN+U (U = 1 eV on Cr and 1 eV on V)", "starting_structure": "a calculated one from the Materials Project", "slab": {"atoms": 170, "thickness_A": 21.5, "surface_cell": {"a": 8.3, "b": 11.96, "gamma": 90.0}}}, "values": {"mean_surface_energy_J_per_m2": null, "ionisation_energy_eV": null, "electron_affinity_eV": null}, "ground_state": {"method": "r²SCAN+U", "program": "dft", "energy_above_hull_meV_per_atom": 36, "magnetic_order": "ferromagnetic", "kind_of_order_is_decided_in_this_method": false}, "notes_on_the_results": {"notes": ["The slab, or the cell that it's set against, may not have kept the crystal's state of spins and orbitals, since the slab has under a quarter of that cell's gap. So its figures are unreliable, and none is given as a value.", "The remaining notes are on the crystal's structure and ground state.", "The magnetic order is undecided, since the lowest states are too close to rank with confidence. The spins lie 8.3 Å or more apart and hardly couple, so they would be paramagnetic at all but the lowest temperatures."], "on_the_method": {"known_error": "None applies, since it gives no value."}}, "run_times": {"this_property": ["The learned potential PET-OMat, first guess at the structure, which DFT may not use (34 atoms): 12 s on 4 vCPUs (Intel Xeon).", "The learned potential PET-OMat, screening and relaxations of candidate slabs, 5 runs: from 9 s (at most 96 atoms) to 25 min (at most 200 atoms, 11 faces) on 16 vCPUs, summing to 41 min.", "r²SCAN+U single point, 25 runs (spin-polarised): from 41 s (68 atoms, 4 k-points, cell with vacuum) to 28 min (170 atoms, 12 k-points, cell with vacuum) on 16 vCPUs, summing to 3.4 h.", "r²SCAN+U single point, 3 runs (170 atoms, 35 k-points, spin-polarised, cell with vacuum): 16 to 45 min each on 32 vCPUs, summing to 81 min.", "r²SCAN+U relaxation in a fixed cell, 9 runs (spin-polarised, cell with vacuum): from 3.1 min (68 atoms, 9 k-points, 7 steps) to 30 min (102 atoms, 25 k-points, 8 steps) on 16 vCPUs, summing to 1.8 h.", "r²SCAN+U relaxation in a fixed cell (170 atoms, 20 k-points, spin-polarised, cell with vacuum, 10 steps): 32 min on 32 vCPUs (Intel Xeon).", "r²SCAN+U single point with band energies, 4 runs (spin-polarised): from 23 s (34 atoms, 4×4×4 k-mesh, bands at 1 k-point) to 28 min (170 atoms, 12 k-points, bands at 17 k-points, cell with vacuum) on 16 vCPUs, summing to 45 min.", "r²SCAN+U single point with band energies (34 atoms, 16 k-points, bands at 1 k-point, spin-polarised): 27 s on 4 vCPUs (Intel Xeon).", "r²SCAN+U single point with band energies (170 atoms, 35 k-points, bands at 17 k-points, spin-polarised, cell with vacuum): 25 min on 32 vCPUs (Intel Xeon).", "HSE06 single point with band energies (34 atoms, 16 k-points, bands at 5 k-points, spin-polarised): 1.8 min on 16 vCPUs (AMD EPYC).", "HSE06 single point, 4 runs (spin-polarised, cell with vacuum): from 4.3 min (68 atoms, 4 k-points) to 33 min (102 atoms, 6 k-points) on 16 vCPUs, summing to 68 min.", "Together these used 198 vCPU-hours.", "These runs were for 5 cuts of its faces together."]}}